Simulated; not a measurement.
{"what": "the Si 2p and O 1s XPS lines at a defect", "defect": "a vacancy of O", "place": "3.8 Å into the amorphous SiO₂ from interface 2, Si(111) under SiO₂", "stack": "SiO₂ on Si(111)", "series": ["XPS lines: the O vacancy in a stack of SiO₂ on Si(111), by its depth at interface 2, Si(111) under SiO₂"], "model": "The clean cell has 273 atoms and is 11.5 × 13.3 Å in the plane. It repeats 18 Å of Si and 12 Å of amorphous SiO₂, with no vacuum. In the plane the Si has r²SCAN's lattice constant (a = 5.444 Å). The film is one small, fully bonded network of about 2.3 g/cm³, which stands in for the glass. The channel's atoms with one, two and three bonds to O number 10, 1 and 0 at interface 1, and 10, 0 and 0 at interface 2. The cell is one of 48 networks that were annealed by switching bonds under a model of springs, with six H atoms on chosen sorts of site. The learned potential PET-MAD relaxed the lowest, and r²SCAN chose among eight for a low energy, a clean gap, a small field in the channel and a usual density. The cell was aged until 47 anneals and pushes with PET-MAD proposed nothing that r²SCAN put 0.01 eV lower. r²SCAN then relaxed its atoms and its period. A real interface has many local structures, and this is only one.", "method": "XPS binding energies by ΔSCF in VASP 6.6.1, with plane waves to 420 eV and PAW potentials, in the screened hybrid HSE06, the meta-GGA r²SCAN and the GGA PBEsol, each self-consistent. A binding energy is the total energy with one core electron taken from one atom, less the ground state's, with the atoms held. The valence electrons relax about the hole. The hole is spherical and has no spin, and the other core electrons are frozen, so there are no multiplets, spin–orbit splittings, satellites or widths. The structures were relaxed beforehand in our DFT code's HSE06. The runs have the one k-point (¼, ¼, ¼). The electron leaves the cell, and the hole's periodic images are removed by this study's own solution of Komsa and Pasquarello's model, with the layers' calculated optical permittivities. That leaves a lone hole at its nearest interface, with the thick layer on each side going on for ever, and with any layer of under 8.5 Å between them as it is. No layer has free carriers. The defect has the lowest form that a search found near its site, from starts that were built by rule or proposed by learned potentials. It's named as it was built, and its bonds show what it became. Only a few of the added and near atoms have a hole. Most near ones were picked for a bond to an added atom or for the largest change of their potential in our DFT code, so they aren't typical. Each charge has the spin that a search for lower electronic states found in our DFT code, and keeps it with the hole. Of the charges that stayed at the defect, those given are up to three that HSE06 has lowest as the Fermi level crosses the gap of Si, with the one at its top, and the neutral one of a bare O vacancy. None under −4 was tried, and those over +4 only for some impurities and added protons. The defect's own images are removed by that model too, with static permittivities, and its cell is lined up with the clean stack at the far atoms. The PAW files are H, O and Si_GW. VASP's warning from BRMIX comes once, as a charged cell's run starts from neutral atoms' densities, and is harmless there. Where mixing didn't settle, a run went on by direct minimisation, and any error from FEXCP is that first try's.", "known_errors": "Against measurements, this study's HSE06 values (r²SCAN's at metals) were off on average by 0.32 eV (28.4%) in 55 shifts of atoms at interfaces or defects (with the right sign in 50 of the 51 of 0.3 eV or more), 0.33 eV (12.1%) in 16 shifts between layers (with the right sign in 16 of the 16 of 0.3 eV or more) and 0.42 eV (42% of a typical shift of 1 eV) in 38 lines counted from another element's or from a metal's Fermi level. Our marks are 25% with nine right signs in ten for each of the first two groups, and 0.5 eV for the third. By those, the first misses. Without GeO₂'s values, whose miss led us to change Ge's PAW file, the first group was 0.29 eV (26.6%) off, and the first misses. 49 more measured values have no calculated one. A measured peak's assignment to a bonding is itself often inferred, and some were measured on another shell, as Ga's and Ge's 3d. Of the shifts in the first two groups, Si's 36 were 0.20 eV (10.8%) off; O's 12 were 0.50 eV (32.1%) off. As a test of the frozen core, HSE06's shifts between gas molecules were set against all-electron ΔSCF in PySCF: Si 2p was, on average over 5 shifts, 0.26 eV (12%) too large; O 1s was, on average over 15 shifts, 0.02 eV (1%) off. In r²SCAN, a cell of twice the area moved six shifts in three clean stacks by up to 0.04 eV (4% of a shift of 1 eV), and a 4 × 4 mesh of k-points by up to 0.01. A shift between two layers includes this model's interface dipole. Its error can only be judged from the band offsets, which have the functional's own error too. In our DFT code's HSE06 its barrier for holes from Si into amorphous SiO₂, as a mean over its interfaces, is 0.90 eV (20%) under the median of 4 laboratories' measurements. Over this study's defects the size checks average 0.02, 0.03 and 0.07 eV at charges 0, ±1 and ±2 (about 9, 3 and 6% of the initial-state changes), though far-reaching forms have none. At ±3 and ±4, where few have one, the correction for the defect's images averages 0.4 eV (25%). No higher charge has one, so those are the least sure. ", "conventions": "A shift is positive where the binding energy is higher, and counts from a layer's mean line in the clean stack: Si 2p from that of the Si and O 1s from that of the amorphous SiO₂. A mean line is that of the layer's regular inner atoms, with their mean initial state and the mean screening of up to three of them. A shift's initial-state part is that of the core's Kohn–Sham level in the ground state, and its final-state part is the rest, which comes from how the hole is screened. Each binding energy is calculated as a difference from the same line in a gas, and put on an absolute scale by the measured Si 2p at 107.3 eV in SiH₄ (as given in Ozaki, arXiv:1607.05544, 2016) and O 1s at 539.9 eV in H₂O (as given in Huang, J. Chem. Theory Comput., 20, 7990, 2024). A shift uses no measured value. The valence edge of Si is its bulk's, at the layer's middle in the clean stack, in each functional's own bands, and a crystal's includes spin–orbit coupling. Its distance from this cell's last filled level is our DFT code's, with r²SCAN's for PBEsol. A measurement from the Fermi level is higher by that level's height over the edge. An IAO charge is an atom's charge in our DFT code's intrinsic atomic orbitals, in HSE06, without the hole. Atoms keep their numbers in the clean stack. A depth counts from the plane that divides two layers, which an interface's own atoms can lie on either side of. Both interfaces are Si(111) under SiO₂. Added atoms follow the last. A change is an atom's binding energy with the defect, less its own in the clean stack. Places in Å count from the defect's centre, with z across the layers. A size check is what a cell of twice the area, relaxed again, would add to a line's initial-state part, going by the potential at that atom in our DFT code's HSE06. The values don't include it.", "mean_lines_of_the_clean_stack": [{"line": "Si 2p", "layer": "Si", "inner_atoms": 96, "of_which_a_hole_counts_in_the_mean": 1, "shift_eV": "the zero", "Si 2p binding energy from the valence edge of Si, eV": {"HSE06": 99.15, "r²SCAN": 99.3, "PBEsol": 99.62}, "standard_deviation_of_their_initial_state_shifts_in_PBEsol_eV": 0.06, "slope_of_the_layer's_initial_state_shifts_along_z_in_PBEsol_eV_per_nm": 0.0, "part of the line that is screening by the other layers, in the continuum model, eV": 0.03}, {"line": "Si 2p", "layer": "amorphous SiO₂", "inner_atoms": 20, "of_which_a_hole_counts_in_the_mean": 3, "shift_eV": {"HSE06": 3.85, "r²SCAN": 3.96, "PBEsol": 3.58}, "Si 2p binding energy from the valence edge of Si, eV": {"HSE06": 103.0, "r²SCAN": 103.26, "PBEsol": 103.21}, "standard_deviation_of_their_initial_state_shifts_in_PBEsol_eV": 0.15, "slope_of_the_layer's_initial_state_shifts_along_z_in_PBEsol_eV_per_nm": 0.16, "part of the line that is screening by the other layers, in the continuum model, eV": -0.21}, {"line": "O 1s", "layer": "amorphous SiO₂", "inner_atoms": 45, "of_which_a_hole_counts_in_the_mean": 3, "shift_eV": "the zero", "O 1s binding energy from the valence edge of Si, eV": {"HSE06": 532.16, "r²SCAN": 532.48, "PBEsol": 532.66}, "standard_deviation_of_their_initial_state_shifts_in_PBEsol_eV": 0.13, "slope_of_the_layer's_initial_state_shifts_along_z_in_PBEsol_eV_per_nm": 0.16, "part of the line that is screening by the other layers, in the continuum model, eV": -0.2}], "the_same_atoms_in_the_clean_stack": [{"atom": "Si188", "place": "2.5 Å into the amorphous SiO₂ from interface 2", "bonds_angstrom": {"O207": 1.601, "O238": 1.614, "O190": 1.62, "O193": 1.624}, "iao_charge": 1.84, "Si 2p shift, eV": {"HSE06": 3.68, "r²SCAN": 3.79, "PBEsol": 3.39}, "parts_of_PBEsol's_shift_eV": {"initial_state": 1.38, "final_state": 2.01}}, {"atom": "Si163", "place": "5.4 Å into the amorphous SiO₂ from interface 2", "bonds_angstrom": {"O241": 1.594, "O251": 1.606, "O190": 1.617, "O245": 1.638}, "iao_charge": 1.85, "Si 2p shift, eV": {"HSE06": 4.07, "r²SCAN": 4.18, "PBEsol": 3.79}, "parts_of_PBEsol's_shift_eV": {"initial_state": 1.47, "final_state": 2.32}}, {"atom": "O191", "place": "2.3 Å into the amorphous SiO₂ from interface 2", "bonds_angstrom": {"Si154": 1.614, "Si169": 1.616}, "bond_angles_degrees": [131], "iao_charge": -0.92, "O 1s shift, eV": {"HSE06": -0.33, "r²SCAN": -0.33, "PBEsol": -0.35}, "parts_of_PBEsol's_shift_eV": {"initial_state": 0.03, "final_state": -0.38}}], "with_the_defect": [{"charge": "0", "net_spin_moment_mu_B": 0, "Fermi levels at which our DFT code's HSE06 has it lowest of the charges that stayed at the defect, in eV over the valence edge of Si where that layer comes nearest, in a gap of 1.13 eV": [0.0, 1.13], "place": "3.8 Å into the amorphous SiO₂ from interface 2", "new_bonds_angstrom": {"Si163–Si188": 2.55}, "atoms_with_a_hole": [{"atom": "Si188", "which": "1.4 Å from the defect's centre", "place": "2.8 Å into the amorphous SiO₂ from interface 2", "bonds_angstrom": {"O207": 1.613, "O238": 1.629, "O193": 1.657, "Si163": 2.553}, "iao_charge": 1.39, "Si 2p shift, eV": {"HSE06": 3.15, "r²SCAN": 3.2, "PBEsol": 2.89}, "parts_of_PBEsol's_shift_eV": {"initial_state": 1.42, "final_state": 1.47}, "change_eV": {"HSE06": -0.52, "r²SCAN": -0.59, "PBEsol": -0.51}, "parts_of_PBEsol's_change_eV": {"initial_state": 0.04, "final_state": -0.55}, "size_check_eV": 0.02}, {"atom": "Si163", "which": "1.4 Å from the defect's centre", "place": "5.1 Å into the amorphous SiO₂ from interface 2", "bonds_angstrom": {"O241": 1.616, "O251": 1.624, "O245": 1.663, "Si188": 2.553}, "iao_charge": 1.4, "Si 2p shift, eV": {"HSE06": 3.37, "r²SCAN": 3.42, "PBEsol": 3.11}, "parts_of_PBEsol's_shift_eV": {"initial_state": 1.48, "final_state": 1.63}, "change_eV": {"HSE06": -0.7, "r²SCAN": -0.76, "PBEsol": -0.68}, "parts_of_PBEsol's_change_eV": {"initial_state": 0.01, "final_state": -0.69}, "size_check_eV": 0.01}, {"atom": "O191", "which": "2.8 Å from the defect's centre", "place": "2.4 Å into the amorphous SiO₂ from interface 2", "bonds_angstrom": {"Si154": 1.62, "Si169": 1.622}, "bond_angles_degrees": [130], "iao_charge": -0.92, "O 1s shift, eV": {"HSE06": -0.23, "r²SCAN": -0.25, "PBEsol": -0.27}, "parts_of_PBEsol's_shift_eV": {"initial_state": 0.17, "final_state": -0.44}, "change_eV": {"HSE06": 0.1, "r²SCAN": 0.08, "PBEsol": 0.08}, "parts_of_PBEsol's_change_eV": {"initial_state": 0.13, "final_state": -0.05}, "size_check_eV": 0.0}], "near_atoms_angstrom": {"Si188": [0.2, -0.85, 1.04], "Si163": [-0.42, -0.05, -1.3], "O245": [-0.63, 1.53, -1.79], "O238": [1.71, -1.44, 0.99], "O207": [-0.74, -2.16, 1.01], "O241": [0.63, -0.76, -2.3], "O193": [0.04, -0.2, 2.56], "O251": [-1.84, -0.72, -1.68], "O191": [0.37, 2.39, 1.4], "O258": [-2.08, 2.36, 0.58], "O209": [-3.31, 0.04, 0.48], "Si169": [-1.12, 2.98, 1.67], "Si189": [-3.37, 1.59, 0.05], "O211": [2.8, 2.48, 0.33], "Si182": [-1.97, 2.11, -2.53], "Si154": [1.8, 3.14, 1.43], "Si168": [2.33, -2.9, 1.36]}, "PBEsol's initial-state changes of the near atoms' lines, with no hole, eV": {"Si188 2p": 0.04, "Si163 2p": 0.01, "O245 1s": 0.02, "O238 1s": 0.03, "O207 1s": 0.03, "O241 1s": 0.03, "O193 1s": 0.03, "O251 1s": -0.01, "O191 1s": 0.13, "O258 1s": 0.03, "O209 1s": 0.06, "Si169 2p": 0.05, "Si189 2p": 0.01, "O211 1s": 0.04, "Si182 2p": 0.07, "Si154 2p": 0.06, "Si168 2p": 0.05}}], "agreement_of_the_functionals_on_the_changes": {"margin": 0.1, "all methods": {"on_each_atom's_sign": {"agree": 2, "disagree": 0, "too_close_to_tell": 1}, "on_each_pair's_order": {"agree": 3, "disagree": 0}}, "r²SCAN against HSE06": {"on_each_atom's_sign": {"agree": 2, "disagree": 0, "too_close_to_tell": 1}, "on_each_pair's_order": {"agree": 3, "disagree": 0}, "mean_difference": -0.05, "mean_absolute_difference_as_percent_of_the_mean_size": 11.4, "mean_absolute_difference_in_changes_between_atoms_as_percent_of_their_mean_size": 6.2}, "PBEsol against HSE06": {"on_each_atom's_sign": {"agree": 2, "disagree": 0, "too_close_to_tell": 1}, "on_each_pair's_order": {"agree": 3, "disagree": 0}, "mean_difference": 0.00333, "mean_absolute_difference_as_percent_of_the_mean_size": 3.8, "mean_absolute_difference_in_changes_between_atoms_as_percent_of_their_mean_size": 5.0}}, "median minutes for one hole on 32 CPUs, with each functional starting from the last one's orbitals": {"PBEsol": 4.4, "r²SCAN": 5.2, "HSE06": 20.4}, "run_times": ["single points of the ground state in VASP, in PBEsol, then r²SCAN, then HSE06, 2 runs (272 to 273 atoms): 2,063 to 3,846 s each on 32 vCPUs (AMD EPYC).", "single points with a core hole in VASP, in PBEsol, then r²SCAN, then HSE06, 12 runs (272 to 273 atoms): 1,561 to 2,732 s each on 32 vCPUs (AMD EPYC, Intel Xeon)."]}